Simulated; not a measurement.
{"formula": "RhAu3Zn7", "space_group": "Cmcm", "property": "Mössbauer parameters", "of": {"nucleus": "197Au"}, "method": {"name": "r²SCAN", "program": "dft", "known_error": "Those of linear gold(I) were 11 to 38% too small, and those of square-planar gold(III) up to 1.9 mm/s off, most of all where the measured one is near zero."}, "notes": ["Spin–orbit coupling is left out, which can move the gradients at and beside Au. In our tests it moved some heavy elements' by next to nothing, and Bi's in Bi₂Se₃ by over half.", "Where the asymmetry is near 1, the signs and Vzz's axis say little."], "caution": "Some of these results are doubtful; see the notes after them.", "values": {"sites": {"Au1": {"isomer_shift_mm_per_s": null, "quadrupole_splitting_mm_per_s": 0.78, "Vzz_1e21_V_per_m2": 6.61, "asymmetry": 0.85, "Vzz_axis": "along c"}, "Au2": {"isomer_shift_mm_per_s": null, "quadrupole_splitting_mm_per_s": 1.13, "Vzz_1e21_V_per_m2": 9.31, "asymmetry": 0.98}}}, "structure": {"cell": {"a": 2.854, "b": 21.483, "c": 11.011}, "sites": [["Rh", "4c", 0, 0.091, 0.25], ["Au", "4c", 0, 0.2371, 0.25], ["Au", "8f", 0, 0.0843, 0.5614], ["Zn", "4c", 0, 0.3712, 0.25], ["Zn", "8f", 0, 0.2104, 0.5718], ["Zn", "8f", 0, 0.3448, 0.6037], ["Zn", "8f", 0, 0.4834, 0.6245]], "relaxed_in": "r²SCAN", "starting_structure": "a calculated one from the Alexandria database"}, "ground_state": {"method": "r²SCAN", "program": "dft", "energy_above_hull_meV_per_atom": 65, "magnetic_order": "none"}, "notes_on_the_results": {"notes": ["The parameters are for atoms at rest. Velocities are for the γ ray of 77.3 keV. The splitting has the sign of eQVzz, for the ground level's tabulated quadrupole moment Q of +547 mb (Stone, IAEA, INDC(NDS)-0833, 2021). A site's number counts its element's sites in the structure's order.", "At Au1 the isomer shift comes out as +2.10 mm/s.", "At Au1, a coarser mesh of k-points changes the quadrupole splitting by 0.04 mm/s.", "At Au2 the isomer shift comes out as +2.43 mm/s.", "At Au2 the asymmetry is so near 1 that the quadrupole splitting and Vzz have no sign.", "By Löwdin's projections in the DFT code, Au1's d orbitals hold 9.77 electrons, and dxy + dx²−y² − (dxz + dyz)/2 − dz² is −0.01, with z along the axis of Vzz; Au2's d orbitals hold 9.78 electrons, and dxy + dx²−y² − (dxz + dyz)/2 − dz² is +0.01, with z along the axis of Vzz. These counts move charge from anions to cations, so they compare only between sites with like neighbours, and to about 0.03 electron. A positive imbalance makes Vzz more positive, but uneven p orbitals, which aren't counted, often outweigh it.", "The isomer shift is against a source in Pt, from the density at the nucleus by a straight line that is fitted to the measured shifts of 12 sites. It misses those by nearly a fifth of their range, so the shift isn't given as a value."]}, "run_times": {"this_property": ["r²SCAN single point with electric field gradients (22 atoms, 750 k-points): 88 s on 16 vCPUs (Intel Xeon).", "r²SCAN single point with electric field gradients on a coarser k-mesh as a check (22 atoms, 320 k-points): 49 s on 4 vCPUs (Intel Xeon).", "r²SCAN single point (22 atoms, 320 k-points): 67 s on 16 vCPUs (Intel Xeon).", "Together these used 45 vCPU-minutes."]}}